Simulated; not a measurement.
{"formula": "Ti2RuIr", "space_group": "P4/mmm", "property": "Bader charges", "method": {"name": "r²SCAN, with Bader's analysis of the density", "program": "our DFT code", "known_error": "In our tests on over 100 crystals, our DFT code's and VASP's mean charges of an element differed by 0.01 e in the median, and by about 0.3 e at most, in perchlorates, where our DFT code's match a calculation with all the electrons."}, "notes": ["A Bader charge is not an oxidation state: in a salt it's usually smaller, and in an alloy it also counts how the atoms share the space.", "Our own script averages the atoms' charges, and gives any maximum of the density on a bond between two like atoms of a non-metal or metalloid to those atoms.", "Electrons between the atoms, as in an electride, count as an atom's unless the density has a maximum there.", "The values leave out spin–orbit coupling."], "caution": "The crystal's structure or ground state is in some doubt; see the notes after the results.", "structure": {"cell": {"a": 3.107, "c": 6.065}, "sites": [["Ti", "2g", 0, 0, 0.2471], ["Ru", "1c", 0.5, 0.5, 0], ["Ir", "1d", 0.5, 0.5, 0.5]], "relaxed_in": "r²SCAN", "starting_structure": "a calculated one from the Alexandria database"}, "values": {"mean_charges_e": {"Ti": 1.5, "Ru": -1.34, "Ir": -1.66}, "mean_basin_volumes_Å3": {"Ti": 9.0, "Ru": 19.4, "Ir": 21.1}}, "ground_state": {"method": "r²SCAN", "program": "our DFT code", "energy_above_hull_meV_per_atom": 42, "magnetic_order": "none"}, "notes_on_the_results": {"notes": ["The remaining notes are on the crystal's structure and ground state.", "Another structure of this formula, one from the Materials Project in space group Fm-3m, lies 7 meV per atom below the crystal."]}, "run_times": {"this_property": ["Our DFT code, r²SCAN single point with Bader charges (4 atoms, 3,584 k-points): 19 s on 4 vCPUs (AMD EPYC)."]}}